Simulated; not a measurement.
{"formula": "LiBaB3S6", "space_group": "Cc", "property": "electric field gradients and quadrupole couplings", "method": {"name": "r²SCAN", "program": "dft", "known_error": "In our tests on 74 crystals, 83 quadrupole couplings of various elements lay typically 10% from the measured ones, and within 25% four times in five, though small ones can be far off."}, "notes": ["The gradients are for atoms at rest. Vzz is the tensor's principal value of largest size. A coupling is the size of eQVzz/h, for the isotope's tabulated quadrupole moment Q (Stone, IAEA, INDC(NDS)-0833, 2021). A site's number counts its element's sites in the structure's order.", "The remaining notes are on the crystal's structure and ground state.", "The gap in r²SCAN is typically 20 to 30% too narrow, by our tests."], "caution": "Some of these results are doubtful; see the notes after them.", "structure": {"cell": {"a": 15.182, "b": 8.879, "c": 8.284, "beta": 117.45}, "sites": [["Li", "4a", 0, 0.1007, 0], ["Ba", "4a", 0.1577, 0.379, 0.4544], ["B", "4a", 0.1973, 0.042, 0.8814], ["B", "4a", 0.3281, 0.315, 0.9048], ["B", "4a", 0.417, 0.0003, 0.98], ["S", "4a", 0.0209, 0.3819, 0.0247], ["S", "4a", 0.0822, 0.0375, 0.3443], ["S", "4a", 0.2061, 0.2466, 0.8654], ["S", "4a", 0.2982, 0.0888, 0.4245], ["S", "4a", 0.3279, 0.4921, 0.3475], ["S", "4a", 0.4404, 0.202, 0.9879]], "relaxed_in": "r²SCAN", "starting_structure": "a measured one from the Crystallography Open Database"}, "values": {"sites": {"Li": {"Vzz_1e21_V_per_m2": 0.043, "asymmetry": 0.86, "isotope": "7Li", "quadrupole_coupling_size_MHz": 0.042, "highest_NQR_line_MHz": 0.023}, "Ba": {"Vzz_1e21_V_per_m2": -4.17, "asymmetry": 0.83, "isotope": "137Ba", "quadrupole_coupling_size_MHz": 23.8, "highest_NQR_line_MHz": 13.2}, "B1": {"Vzz_1e21_V_per_m2": 2.53, "asymmetry": 0.38, "Vzz_axis": "at 90° to its shortest bond (to S)", "isotope": "11B", "quadrupole_coupling_size_MHz": 2.49, "highest_NQR_line_MHz": 1.27}, "B2": {"Vzz_1e21_V_per_m2": 2.39, "asymmetry": 0.36, "Vzz_axis": "at 88° to its shortest bond (to S)", "isotope": "11B", "quadrupole_coupling_size_MHz": 2.35, "highest_NQR_line_MHz": 1.2}, "B3": {"Vzz_1e21_V_per_m2": 2.42, "asymmetry": 0.27, "Vzz_axis": "at 89° to its shortest bond (to S)", "isotope": "11B", "quadrupole_coupling_size_MHz": 2.38, "highest_NQR_line_MHz": 1.2}, "S1": {"Vzz_1e21_V_per_m2": 9.04, "asymmetry": 0.84, "isotope": "33S", "quadrupole_coupling_size_MHz": 15.2, "highest_NQR_line_MHz": 8.43}, "S2": {"Vzz_1e21_V_per_m2": -9.32, "asymmetry": 0.89, "isotope": "33S", "quadrupole_coupling_size_MHz": 15.6, "highest_NQR_line_MHz": 8.78}, "S3": {"Vzz_1e21_V_per_m2": 9.18, "asymmetry": 0.3, "isotope": "33S", "quadrupole_coupling_size_MHz": 15.4, "highest_NQR_line_MHz": 7.81}, "S4": {"Vzz_1e21_V_per_m2": 9.71, "asymmetry": 0.3, "isotope": "33S", "quadrupole_coupling_size_MHz": 16.3, "highest_NQR_line_MHz": 8.27}, "S5": {"Vzz_1e21_V_per_m2": -8.79, "asymmetry": 0.89, "isotope": "33S", "quadrupole_coupling_size_MHz": 14.7, "highest_NQR_line_MHz": 8.29}, "S6": {"Vzz_1e21_V_per_m2": 9.93, "asymmetry": 0.34, "isotope": "33S", "quadrupole_coupling_size_MHz": 16.7, "highest_NQR_line_MHz": 8.49}}}, "ground_state": {"method": "r²SCAN", "program": "dft", "energy_above_hull_meV_per_atom": 0, "magnetic_order": "none"}, "notes_on_the_results": {"notes": ["By Löwdin's projections, B1's p orbital along the axis of Vzz holds 0.61 electrons, and the two across it 0.84 each on average; B2's p orbital along the axis of Vzz holds 0.63 electrons, and the two across it 0.84 each on average; B3's p orbital along the axis of Vzz holds 0.62 electrons, and the two across it 0.83 each on average. These counts move charge from anions to cations, so they compare only between sites with like neighbours, and to about 0.03 electron. In our tests such counts followed large changes of a gradient, but not always those of about 10%.", "Where the asymmetry is near 1, Vzz's sign and axis say little."]}, "run_times": {"this_property": ["r²SCAN single point with electric field gradients (22 atoms, 96 k-points): 18 s on 16 vCPUs (AMD EPYC).", "r²SCAN single point (22 atoms, 96 k-points): 16 s on 16 vCPUs (AMD EPYC).", "Together these used 9.1 vCPU-minutes."]}}